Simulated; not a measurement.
{"property": "binding energies and charge levels of a defect pair", "host": "cubic BN", "formula": "BN", "space_group": "F-43m", "defect": "C on a site of B next to a vacancy of B", "symbol": "C_B–v_B", "method": "The defects' values and the gaps are calculated by DFT, and not measured. The main ones are the hybrid HSE06's, with PBE0's and r²SCAN's beside them where those were obtained. The program is the DFT code, a plane-wave PAW code, at 420 eV, with one mean-value k-point in each supercell. In every functional the cell is held at r²SCAN's lattice, and the host's sites and the distances between them are r²SCAN's. At each charge r²SCAN relaxed many starts in the small cell (sites, bonds made or broken, spins and random moves), and the best of those in the main cell. HSE06 then relaxed the best few at the charges that might be stable, with further starts where a carrier might settle on one atom. PBE0, whose gap is wider, relaxed HSE06's lowest states again. Charged cells have Kumagai and Oba's correction (Phys. Rev. B 89, 195205), by our own code, with the static permittivity. Band edges are the perfect crystal's in the same functional, a hybrid's from a coarse mesh plus r²SCAN's change to a fine one, and they aren't shifted to the measured gap. As a check of the size, r²SCAN's lowest structures were relaxed again in the large cell. There is no spin–orbit coupling, dispersion term or vibrational energy. Each run's spin is collinear and fixed. Open shells with no net spin were tried only on dangling bonds in a covalent crystal, or where some moments had turned over by themselves. Holes on separate anions were mostly tried only with parallel spins, so their net spin is undecided.", "known_error": "Against 60 measured levels of pairs, most of them in Si and none a deep one in an oxide, this method's HSE06 missed by 0.09 eV on average and by at most 0.42, so close levels or spins may be in the wrong order, and 14 of the 60 came out metastable or at or beyond a band's edge. Against 18 measured binding energies HSE06 missed by 0.21 eV on average and by at most 0.74, nearly always binding too strongly. Other functionals' values weren't checked against measurements. Levels in wide-gap oxides and nitrides are probably less sure, since they move with the share of exact exchange. The large cell moved about 95% of r²SCAN's levels and bindings by 0.09 eV or less, though it tends to move a layered host's further. Searching 61 defects again, with three times the random moves, found a lower state in HSE06 for 5 of them, by 0.2 to 0.5 eV, and at 7 of 183 stable charges.", "definitions": "The two parts are nearest neighbours of their kinds of site, and an interstitial lies beside its partner or on an atom beside it. A binding energy is the separate parts' energy less the pair's, so it's positive where they attract. At a fixed charge the parts share it in the cheapest way that their counted states allow, which may leave a hole (h⁺) or an electron (e⁻) to the crystal. At a given Fermi level each has its own stable charge, and electrons come and go at that level. A neutral defect is the lowest of its neutral state and its charged ones with their carriers given to the crystal, at the band's edge or self-trapped. Each charge has the lowest sites, shape and spin that were found for it, so a level may join states on unlike sites. Levels are thermodynamic. Stable charges, structures and unlabelled values are HSE06's. A level at or just beyond an edge is of a localised state, and may lie inside the real gap, above all where HSE06's is too narrow. Another functional's values are for the same charges, from its own valence band, and may lie outside its own gap. They're left out where no such state was obtained in it, or its lowest isn't counted. A state isn't counted if a carrier has over 30% of its weight spread on the far half of the atoms, so shallow, hydrogen-like levels are missing, and such a donor or acceptor shows as charged across the gap. Nor is one in which the host breaks down at an extreme charge, by joining its anions with more holes than the parts bring or by further atoms leaving their sites, though most that have a milder charge's shape do count, as do most pairs with v_O at +2. Such states weren't searched in full. A state's energy is its cell's less the perfect cell's, with its electrons exchanged at the valence band's top and no reservoir for its atoms. Its nearest atoms are in Å from its middle. An atom's moment is the spin in its share of the cell, which can be a neighbour's dangling bond's. A small v is a vacancy.", "notes_with_values_in_HSE06_unless_they_name_another_method": ["Some of these results are doubtful; see the notes after them."], "band_gap_eV": {"HSE06": 5.79, "PBE0": 6.56, "r2SCAN": 5.0}, "binding_energies": {"at_fixed_charge": [{"reaction": "C_B(+1) + v_B(0) → C_B–v_B(+1)", "binding_eV": {"HSE06": 0.19, "PBE0": 0.19, "r2SCAN": 0.2, "r2SCAN_in_the_large_cell": 0.19}}, {"reaction": "C_B(+1) + v_B(-1) → C_B–v_B(0)", "binding_eV": {"HSE06": 1.3, "PBE0": 1.3, "r2SCAN": 1.26, "r2SCAN_in_the_large_cell": 1.25}}, {"reaction": "C_B(+1) + v_B(-2) → C_B–v_B(-1)", "binding_eV": {"HSE06": 1.87, "PBE0": 1.87, "r2SCAN": 1.85, "r2SCAN_in_the_large_cell": 1.83}}, {"reaction": "C_B(+1) + v_B(-3) → C_B–v_B(-2)", "binding_eV": {"HSE06": 2.38, "PBE0": 2.38, "r2SCAN": 2.34, "r2SCAN_in_the_large_cell": 2.36}}], "by_fermi_level_in_HSE06": [{"fermi_level": "the valence band's top", "reaction": "C_B(+1) + v_B(+1) + e⁻ → C_B–v_B(+1)", "binding_eV": {"HSE06": -0.07}}, {"fermi_level": "mid-gap", "reaction": "C_B(+1) + v_B(-2) → C_B–v_B(-1)", "binding_eV": {"HSE06": 1.87}}, {"fermi_level": "the conduction band's bottom", "reaction": "C_B(-1) + v_B(-3) → C_B–v_B(-2) + 2 e⁻", "binding_eV": {"HSE06": 1.08}}], "between_neutral_defects_in_HSE06": {"binding_eV": {"HSE06": 4.34}, "with_their_carriers_in_the_crystal": []}, "further_apart_in_r2SCAN": {"charge": -2, "about": "Some pairings beyond nearest neighbours, on the nearest pair's kinds of site, each relaxed once at its spin, with no search. A negative energy means that it's bound more strongly.", "pairings": [{"sites_apart_Å": 3.61, "energy_above_the_nearest_pair_eV": {"r2SCAN": 0.61}}]}}, "stable_charges_in_HSE06": [1, 0, -1, -2], "charge_transition_levels": [{"transition": "(+1/0)", "above_valence_band_eV": {"HSE06": 1.13, "PBE0": 1.51, "r2SCAN": 0.6, "r2SCAN_in_the_large_cell": 0.62}, "below_conduction_band_in_HSE06_eV": 4.66}, {"transition": "(0/-1)", "above_valence_band_eV": {"HSE06": 2.29, "PBE0": 2.66, "r2SCAN": 1.76, "r2SCAN_in_the_large_cell": 1.76}, "below_conduction_band_in_HSE06_eV": 3.5}, {"transition": "(-1/-2)", "above_valence_band_eV": {"HSE06": 3.0, "PBE0": 3.37, "r2SCAN": 2.53, "r2SCAN_in_the_large_cell": 2.49}, "below_conduction_band_in_HSE06_eV": 2.79}], "parts_alone": {"C_B": {"stable_charges_in_HSE06": [1, -1], "charge_transition_levels": [{"transition": "(+1/-1)", "above_valence_band_eV": {"HSE06": 5.15, "PBE0": 5.53, "r2SCAN": 4.53, "r2SCAN_in_the_large_cell": 4.52}, "below_conduction_band_in_HSE06_eV": 0.65}], "levels_of_metastable_charges_between": [{"transition": "(+1/0)", "above_valence_band_eV": {"HSE06": 5.28, "PBE0": 5.66, "r2SCAN": 4.53, "r2SCAN_in_the_large_cell": 4.54}, "below_conduction_band_in_HSE06_eV": 0.52}, {"transition": "(0/-1)", "above_valence_band_eV": {"HSE06": 5.02, "PBE0": 5.39, "r2SCAN": 4.52, "r2SCAN_in_the_large_cell": 4.51}, "below_conduction_band_in_HSE06_eV": 0.77}]}, "v_B": {"stable_charges_in_HSE06": [1, 0, -1, -2, -3], "charge_transition_levels": [{"transition": "(+1/0)", "above_valence_band_eV": {"HSE06": 0.26, "PBE0": 0.63, "r2SCAN": -0.21, "r2SCAN_in_the_large_cell": -0.21}, "below_conduction_band_in_HSE06_eV": 5.54}, {"transition": "(0/-1)", "above_valence_band_eV": {"HSE06": 2.24, "PBE0": 2.62, "r2SCAN": 1.66, "r2SCAN_in_the_large_cell": 1.68}, "below_conduction_band_in_HSE06_eV": 3.55}, {"transition": "(-1/-2)", "above_valence_band_eV": {"HSE06": 2.86, "PBE0": 3.23, "r2SCAN": 2.35, "r2SCAN_in_the_large_cell": 2.34}, "below_conduction_band_in_HSE06_eV": 2.93}, {"transition": "(-2/-3)", "above_valence_band_eV": {"HSE06": 3.51, "PBE0": 3.88, "r2SCAN": 3.01, "r2SCAN_in_the_large_cell": 3.02}, "below_conduction_band_in_HSE06_eV": 2.29}]}}, "states": [{"method": "HSE06", "charge": 2, "stable_for_fermi_levels_eV": null, "net_spin_μB": 0, "structure": "One C lies on a 4-fold site of B, with 4 N at 1.42 to 1.52 Å. A 4-fold site of B is empty, 2.56 Å from the C.", "energy_eV": {"HSE06": 72.92}, "of_which_Kumagai_Oba_correction_eV": 0.675}, {"method": "HSE06", "charge": 1, "stable_for_fermi_levels_eV": [0.0, 1.13], "net_spin_μB": 3, "structure": "One C lies on a 4-fold site of B, with 4 N at 1.45 to 1.52 Å. A 4-fold site of B is empty, 2.55 Å from the C. Its largest moments, in μB, are 0.69 on N, 0.67 on N, 0.66 on N and 0.38 on N.", "energy_eV": {"HSE06": 71.095}, "of_which_Kumagai_Oba_correction_eV": 0.153, "nearest_atoms": ["C 0.01 0.90 0.90", "N 0.90 0.10 0.10", "N -0.87 1.77 0.04", "N -0.87 0.04 1.77", "N 0.86 1.79 1.79", "N -0.99 0.09 -1.89", "N -0.99 -1.89 0.09", "N 0.99 -1.90 -1.90"], "next_state_found": {"method": "HSE06", "higher_by_eV": {"HSE06": 0.1}, "net_spin_μB": 1, "structure": "One C lies on a 4-fold site of B, with 4 N at 1.43 to 1.52 Å. A 4-fold site of B is empty, 2.54 Å from the C. Its largest moments, in μB, are -0.73 on N, 0.69 on N, 0.67 on N and 0.18 on N. With opposed moments it may be a broken-symmetry stand-in, in which case the true spin state and the gaps to other spins may differ."}}, {"method": "HSE06", "charge": 0, "stable_for_fermi_levels_eV": [1.13, 2.29], "net_spin_μB": 2, "structure": "One C lies on a 4-fold site of B, with 4 N at 1.40 to 1.53 Å. A 4-fold site of B is empty, 2.54 Å from the C. Its largest moments, in μB, are 0.54 on N, 0.53 on N and 0.53 on N.", "energy_eV": {"HSE06": 72.227}, "of_which_Kumagai_Oba_correction_eV": 0, "nearest_atoms": ["C -0.02 -0.90 0.90", "N -0.90 -0.12 0.12", "N 0.88 -1.77 0.04", "N 0.88 -0.04 1.77", "N -0.85 -1.81 1.81", "N 1.01 1.88 0.06", "N 1.01 -0.06 -1.88", "N -0.94 1.89 -1.89"]}, {"method": "HSE06", "charge": -1, "stable_for_fermi_levels_eV": [2.29, 3.0], "net_spin_μB": 1, "structure": "One C lies on a 4-fold site of B, with 4 N at 1.40 to 1.55 Å. A 4-fold site of B is empty, 2.52 Å from the C. Its largest moments, in μB, are 0.65 on N.", "energy_eV": {"HSE06": 74.518}, "of_which_Kumagai_Oba_correction_eV": 0.343, "nearest_atoms": ["C -0.02 -0.89 0.89", "N -0.92 -0.13 0.13", "N 0.88 -0.04 1.78", "N 0.88 -1.78 0.04", "N -0.85 -1.81 1.81", "N 0.98 1.89 0.07", "N 0.98 -0.07 -1.89", "N -0.96 1.89 -1.89"]}, {"method": "HSE06", "charge": -2, "stable_for_fermi_levels_eV": [3.0, 5.79], "net_spin_μB": 0, "structure": "One C lies on a 4-fold site of B, with 4 N at 1.39 to 1.55 Å. A 4-fold site of B is empty, 2.52 Å from the C.", "energy_eV": {"HSE06": 77.522}, "of_which_Kumagai_Oba_correction_eV": 1.221, "nearest_atoms": ["C -0.02 0.89 -0.89", "N -0.91 0.13 -0.13", "N 0.88 0.04 -1.78", "N 0.88 1.78 -0.04", "N -0.85 1.82 -1.82", "N -0.96 -1.87 1.87", "N 1.00 -1.88 -0.09", "N 1.00 0.09 1.88"]}, {"method": "HSE06", "charge": -3, "stable_for_fermi_levels_eV": null, "net_spin_μB": 1, "structure": "One C lies 0.45 Å from a 4-fold site of B, with 3 N at 1.37 to 1.46 Å. A 4-fold site of B is empty, 2.16 Å from the C. Its largest moments, in μB, are 0.56 on C and 0.10 on N.", "energy_eV": {"HSE06": 84.398}, "of_which_Kumagai_Oba_correction_eV": 2.44}, {"method": "HSE06", "charge": -4, "stable_for_fermi_levels_eV": null, "net_spin_μB": 0, "structure": "One C lies 0.72 Å from a 4-fold site of B, with 3 N at 1.40 to 1.54 Å and 1 B at 1.52 Å. A 4-fold site of B is empty, 1.95 Å from the C. Of the host's other atoms, these have drawn apart: B–N from 1.56 to 2.36 Å.", "energy_eV": {"HSE06": 90.438}, "of_which_Kumagai_Oba_correction_eV": 4.148}], "search": {"charges_tried": [-4, -3, -2, -1, 0, 1, 2], "r2SCAN_relaxations_in_the_small_cell": 337, "r2SCAN_relaxations_in_the_main_cell": 32, "HSE06_relaxations": 11}, "host_crystal": {"lattice": "relaxed in r²SCAN", "primitive_cell_Å": ["1.8048 -1.8048 0.0000", "-1.8048 0.0000 -1.8048", "1.8048 1.8048 0.0000"], "atoms_Å": ["B 0.0000 0.0000 0.0000", "N 0.9024 -0.9024 -0.9024"], "static_permittivity_in_r2SCAN_xx_yy_zz": [6.9, 6.9, 6.9], "supercells": {"small": {"atoms": 96, "nearest_image_Å": 8.8}, "main": {"atoms": 216, "nearest_image_Å": 10.8, "matrix": [[-3, 0, 3], [-3, 0, -3], [-3, -6, -3]], "k_point": [0.23, -0.23, -0.25]}, "large": {"atoms": 512, "nearest_image_Å": 14.4}}}, "notes_on_the_results": {"notes_with_values_in_HSE06_unless_they_name_another_method": ["v_B(+1) has another spin within 0.1 eV, so its spin is undecided.", "v_B(-3) has a charge correction of 2.6 eV, so its energy is less sure."]}, "run_times": ["search of many r²SCAN relaxations, four at a time, in the small cell, 12 runs (95 to 96 atoms): 380 to 976 s each on 16 vCPUs (AMD EPYC).", "r²SCAN relaxation, in the main cell, 34 runs: 24 to 154 s each on 8 vCPUs (AMD EPYC, Intel Xeon).", "HSE06 band edges, in the primitive cell (2 atoms): 5 s on 32 vCPUs (AMD EPYC).", "r²SCAN band edges, in the primitive cell, 2 runs (2 atoms): 6 to 28 s each on 32 vCPUs (AMD EPYC).", "HSE06 relaxation, in the main cell, 12 runs: 4 to 10 s each on one H100.", "r²SCAN relaxation, in the large cell, 5 runs: 4 to 9 s each on one H100.", "PBE0 relaxation, in the main cell, 5 runs: 4 to 7 s each on one H100.", "PBE0 band edges, in the primitive cell (2 atoms): 5 s on 32 vCPUs (AMD EPYC)."]}